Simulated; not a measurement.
{"property": "how strain changes a hop's barrier", "host": "quartz-type GeO2", "formula": "GeO2", "defect": "an interstitial Al", "symbol": "Al_i", "method": "Plane-wave PAW DFT, in a supercell of 126 sites with one k-point away from Γ, Gaussian smearing of 0.01 eV and no symmetry, at 0 K and without vibrations, dispersion or spin–orbit coupling. The starts are the lowest form and the highest saddle of the lowest path for long-range travel that a search with elastic bands had found in r²SCAN, without strain and with an older build. r²SCAN relaxed the atoms to 0.005 eV/Å without strain, and to 0.01 at each strain of the series. The saddle, to twice those forces, came from a minimum-mode search that tested its curvature and order once but not its ends, and was mostly followed by relaxations across that mode and our own Newton steps along it. HSE06 and PBEsol each moved the atoms again, without strain. Each method has its own lattice and elastic constants, and its cutoff's middle is 570 eV in r²SCAN, 510 eV in HSE06 and 510 eV in PBEsol. Each relaxed cell was searched for lower electronic states. A strained one starts from the unstrained structure and magnetic order, so another form may come lower under strain. Dipoles come from the stress less the perfect supercell's, averaged over the defect's own symmetry. Charged formation energies have Kumagai and Oba's correction, with r²SCAN's static permittivity and its slope in the strain. Their dipoles take the band edge's own slope, in place of the program's estimated offset. A barrier is a plain difference of energies.", "known_error": "This kind missed its check against measurements. The main methods missed five measured migration volumes, all small, by 93% of their mean size on average. Only one was in a host with a gap, germanium, where r²SCAN has the right sign but over twice the size. No saddle's anisotropy was checked. A migration volume can depend on the supercell's size, mostly in oxides and Ge. In r²SCAN a larger supercell changed 13 of 77 migration volumes by over 10% and 0.5 Å³, with a median of 19% among those. Ten of them were among the 32 in oxides, and two among the five in Ge.", "definitions": "Strain and stress are positive in tension. The conventional cell's a lies along x and its b in the plane of x and y, and tensors are listed as xx, yy, zz, yz, xz and xy. The elastic dipole is minus the formation energy's slope in the strain, with the atoms' chemical potentials fixed. The relaxation volume is that energy's slope in the pressure, where 1 Å³ is 6.24 meV/GPa. It's the crystal's change of volume at a fixed number of sites. An atom's listed neighbours are only its nearest, and may leave out bonds that are over about a tenth longer. A charged defect's values depend on where its electrons go, and have the Fermi level tied to the valence band's top unless they name the conduction band. Where a strain splits either edge, dipoles and slopes take its mean. The barrier is the saddle's energy over the lowest form's, which needn't lie beside it, and leaves out the defect's formation. The migration dipole is the saddle's less the mean over the lowest form's orientations, and a positive migration volume means that pressure raises the barrier. Under biaxial strain the crystal is a film on the named plane with a free face, and under uniaxial stress a bar along the named direction with free sides, both by linear elasticity. Slopes are for the printed orientation under each equivalent plane or direction. The series takes at each sign the one that lowers the energy most, as if the defect could turn, and does so for the form and the saddle separately, so it gives the easiest copy of this hop, which needn't be enough for long-range travel. The barrier's slopes hold only while a strain splits the lowest form's orientations by less than kT.", "notes": ["Another form lay within 0.15 eV of the lowest, and could fall below it under strain.", "This charge needn't be the stable one at a given Fermi level.", "Without strain, one such path runs only along one line, or any equivalent one, and the search found none as low that spreads further."], "host_crystal": {"space_group": "P3_121", "a_b_c_Å": {"r²SCAN": [4.987, 4.987, 5.675], "HSE06": [5.066, 5.066, 5.698], "PBEsol": [4.989, 4.989, 5.691]}, "volume_per_atom_Å3": {"r²SCAN": 13.58, "HSE06": 14.07, "PBEsol": 13.63}, "bulk_modulus_GPa": {"r²SCAN": 40, "HSE06": 37, "PBEsol": 36}, "elastic_constants_in_r²SCAN_GPa": {"C11": 62, "C12": 24, "C13": 25, "C33": 111, "C44": 34, "C66": 19}, "band_gap_eV": {"r²SCAN": 4.22, "HSE06": 5.51, "PBEsol": 3.38}, "gap_under_pressure_meV_per_GPa": {"r²SCAN": 41.7, "HSE06": 56.0, "PBEsol": 31.1}}, "lowest_form": {"charge": 3, "net_spin_μB": 0, "structure_in_r²SCAN": {"point_group_within_0.1_Å": "2", "in_words": "One Al lies between the sites, with 4 O at 1.80 to 1.81 Å. The host's other largest moves are O by 0.41 Å, O by 0.41 Å and Ge by 0.30 Å.", "nearest_atoms_Å": ["Al 0.00 0.00 0.00", "O -1.59 -0.59 0.60", "O 0.30 -1.67 -0.58", "O 1.12 0.88 1.11", "O 0.21 1.42 -1.10", "Ge -1.34 -2.33 0.01"]}, "Bader_charges_and_volumes_in_r²SCAN": "Al +2.58 e and 3.8 Å³; the perfect host's Ge +2.56 e and 7.6 Å³; the perfect host's O -1.28 e and 16.6 Å³", "elastic_dipole_eV": {"r²SCAN": [-0.6, -1.3, 3.0, 0.0, 0.1, -0.6], "HSE06": [-0.9, -1.7, 1.4, 0.1, -0.2, -0.7], "PBEsol": [-0.4, -0.9, 3.1, 0.0, 0.0, -0.5]}, "relaxation_volume_Å3": {"r²SCAN": -1.1, "HSE06": -3.3, "PBEsol": 0.0}, "relaxation_volume_with_the_Fermi_level_at_the_conduction_band_Å3": {"r²SCAN": 18.9, "HSE06": 23.6, "PBEsol": 15.0}}, "saddle": {"charge": 3, "net_spin_μB": 0, "structure_in_r²SCAN": {"point_group_within_0.1_Å": "1", "in_words": "One Al lies between the sites, with 4 O at 1.79 to 1.90 Å. The host's other largest moves are O by 0.44 Å, Ge by 0.41 Å, O by 0.38 Å and Ge by 0.34 Å.", "nearest_atoms_Å": ["Al 0.00 0.00 0.00", "O 1.03 1.41 0.42", "O -1.78 -0.23 -0.05", "O 0.08 -1.33 -1.24", "O 0.95 -0.81 1.44", "O 0.06 1.74 -1.89", "Ge 2.34 0.37 1.20", "Ge -1.65 -1.89 -0.88"]}, "Bader_charges_and_volumes_in_r²SCAN": "Al +2.59 e and 3.9 Å³", "elastic_dipole_eV": {"r²SCAN": [-0.1, -2.5, 1.1, 2.7, 0.0, 0.6], "HSE06": [-0.3, -2.7, -0.9, 2.9, -0.8, 0.5], "PBEsol": [0.0, -1.9, 1.6, 2.0, 0.4, 0.6]}, "relaxation_volume_Å3": {"r²SCAN": -3.5, "HSE06": -6.0, "PBEsol": -2.2}, "relaxation_volume_with_the_Fermi_level_at_the_conduction_band_Å3": {"r²SCAN": 16.5, "HSE06": 20.9, "PBEsol": 12.7}}, "hop": {"largest_moves_between_its_ends": "Al by (0.2, 0.1, -1.9) Å", "barrier_eV": {"r²SCAN": 0.44, "HSE06": 0.46, "PBEsol": 0.39}, "migration_dipole_eV": {"r²SCAN": [0.9, -1.5, -1.9, 2.7, 0.0, 0.6], "HSE06": [1.0, -1.4, -2.3, 2.9, -0.8, 0.5], "PBEsol": [0.7, -1.2, -1.6, 2.0, 0.4, 0.6]}, "migration_volume_Å3": {"r²SCAN": -2.3, "HSE06": -2.7, "PBEsol": -2.2}, "slopes_of_the_barrier": {"meV_per_%_of_biaxial_strain": {"(0 0 1)": {"r²SCAN": -2, "HSE06": -5, "PBEsol": -1}}, "meV_per_%_of_strain_under_uniaxial_stress": {"[1 0 0]": {"r²SCAN": -17, "HSE06": -20, "PBEsol": -13}, "[1 1 0]": {"r²SCAN": 0, "HSE06": 2, "PBEsol": -1}, "[0 1 0]": {"r²SCAN": 14, "HSE06": 12, "PBEsol": 13}}}, "classical_rates_with_an_assumed_prefactor_of_1e13_per_s": {"at_400_°C": {"log10_of_hops_per_s": {"r²SCAN": 9.7, "HSE06": 9.5, "PBEsol": 10.1}, "factor_at_1_GPa_of_pressure": {"r²SCAN": 1.3, "HSE06": 1.3, "PBEsol": 1.3}, "range_of_the_methods_in_decades": 0.5}}}, "agreement_of_the_methods": "Each of the defect's volumes and slopes has 3 methods. Of the 7 that aren't close to zero, they differ on the sign of 1 (the volume of the lowest form), and their range is a median 36% of the largest size.", "series_in_r²SCAN": {"hydrostatic_pressure": {"volume_change_%": [-1.5, 0.0, 1.5], "pressure_GPa": [0.62, 0.0, -0.58], "lowest_form": {"mean_distance_from_Al_to_its_4_nearest_O_Å": [1.801, 1.802, 1.802]}, "saddle": {"mean_distance_from_Al_to_its_4_nearest_O_Å": [1.826, 1.829, 1.833]}, "barrier_eV": [0.432, 0.441, 0.45]}, "biaxial_strain_on_(0 0 1)": {"strain_%": [-2.0, -1.0, 0.0, 1.0, 2.0], "stress_GPa": [-1.6, -0.77, 0.0, 0.72, 1.4], "volume_change_per_unit_strain": 1.54, "lowest_form": {"mean_distance_from_Al_to_its_4_nearest_O_Å": [1.799, 1.801, 1.802, 1.803, 1.804]}, "saddle": {"mean_distance_from_Al_to_its_4_nearest_O_Å": [1.828, 1.829, 1.829, 1.83, 1.833]}, "barrier_eV": [0.44, 0.442, 0.441, 0.438, 0.433]}, "uniaxial_stress_along_[1 0 0]_unless_another_is_named": {"strain_%": [-1.0, 0.0, 1.0], "stress_GPa": [-0.51, 0.0, 0.51], "volume_change_per_unit_strain": 0.52, "lowest_form": {"direction": ["[1 1 0]", null, "[1 0 0]"], "mean_distance_from_Al_to_its_4_nearest_O_Å": [1.799, 1.802, 1.801]}, "saddle": {"direction": ["[0 1 0]", null, "[1 0 0]"], "mean_distance_from_Al_to_its_4_nearest_O_Å": [1.829, 1.829, 1.829]}, "barrier_eV": [0.437, 0.441, 0.43]}}, "run_times": ["r²SCAN relaxation and search for lower states of the perfect supercell, in the DFT code (126 atoms): 163 s on 8 vCPUs (AMD EPYC).", "r²SCAN relaxation and search for lower states, in the DFT code (127 atoms): 177 s on 8 vCPUs (AMD EPYC 9755).", "r²SCAN relaxations and searches for lower states under strain of the perfect supercell, in the DFT code, 5 runs (126 atoms): 282 to 510 s each on 8 vCPUs (AMD EPYC).", "r²SCAN relaxations and searches for lower states under strain, in the DFT code (127 atoms): 751 s on 8 vCPUs (Intel Xeon).", "r²SCAN saddle search and search for lower states, in the DFT code (127 atoms): 688 s on 8 vCPUs (Intel Xeon).", "r²SCAN saddle searches and searches for lower states under strain, in the DFT code (127 atoms): 1,305 s on 8 vCPUs (AMD EPYC 9755).", "HSE06 relaxation and search for lower states of the perfect supercell, in the DFT code (126 atoms): 28 s on one H200.", "HSE06 relaxation and search for lower states, in the DFT code (127 atoms): 26 s on one H100.", "HSE06 saddle search and search for lower states, in the DFT code (127 atoms): 35 s on one H100.", "PBEsol relaxation and search for lower states of the perfect supercell, in the DFT code (126 atoms): 83 s on 8 vCPUs (AMD EPYC).", "PBEsol relaxation and search for lower states, in the DFT code (127 atoms): 93 s on 8 vCPUs (AMD EPYC 9755).", "PBEsol saddle search and search for lower states, in the DFT code (127 atoms): 146 s on 8 vCPUs (AMD EPYC 9755)."]}